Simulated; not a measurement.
{"formula": "Tb3Co4Sn13", "space_group": "Pm-3n", "property": "Bader charges", "method": {"name": "r²SCAN, with Bader's analysis of the density", "program": "our DFT code", "known_error": "In our tests on ten compounds of lanthanides with 4f in the core, our DFT code's charge on the lanthanide was 0.03 to 0.08 e higher than VASP's, and no other element's differed by more."}, "notes": ["Sites are numbered by element in the order of the structure's list, and are given only where an element's atoms differ by 0.05 e or more.", "A Bader charge is not an oxidation state: in a salt it's usually smaller, and in an alloy it also counts how the atoms share the space.", "Our own script averages the atoms' charges, and gives any maximum of the density on a bond between two like atoms of a non-metal or metalloid to those atoms.", "Electrons between the atoms, as in an electride, count as an atom's unless the density has a maximum there.", "The values leave out spin–orbit coupling.", "The remaining notes are on the crystal's structure and ground state.", "Tb is calculated as trivalent, with its 4f electrons held in the core, so their moment and levels are left out. Its PAW file is pslibrary's, regenerated with an added f projector that was set by agreement with VASP.", "r²SCAN puts the magnetic metals Cr, Fe and Co too low in energy beside many of their compounds, so one that has been made can seem unstable, most of all where that element is among its competing phases. r²SCAN puts grey tin, the reference for Sn, about 0.1 eV per atom too far below white tin, the metal (against the real difference in Mehl et al., arXiv:2010.07168). So a metal's formation energy can be about 0.1 eV too high for each Sn atom, as our fit to measured intermetallics also finds, with a wide scatter. That changes its energy above the hull only where elemental Sn is a competing phase.", "The ground state's values with spin–orbit coupling are our DFT code's without it, plus the changes that VASP finds in r²SCAN, since our DFT code can't add it with our PAW files that hold 4f electrons in the core."], "structure": {"cell": {"a": 9.495}, "sites": [["Tb", "6c", 0.25, 0, 0.5], ["Co", "8e", 0.25, 0.25, 0.25], ["Sn", "2a", 0, 0, 0], ["Sn", "24k", 0, 0.1577, 0.304]], "relaxed_in": "r²SCAN", "starting_structure": "a calculated one from the Materials Project"}, "values": {"mean_charges_e": {"Tb": 1.52, "Co": -0.58, "Sn": -0.17}, "charges_of_unlike_sites_e": {"Sn1": -0.22, "Sn2": -0.17}, "mean_basin_volumes_Å3": {"Tb": 18.1, "Co": 15.2, "Sn": 24.0}}, "ground_state": {"method": "r²SCAN", "program": "our DFT code", "energy_above_hull_meV_per_atom": 40, "magnetic_order_without_4f_moments": "none"}, "run_times": {"this_property": ["Our DFT code, r²SCAN single point with Bader charges (40 atoms, 108 k-points): 79 s on 16 vCPUs (Intel Xeon)."]}}